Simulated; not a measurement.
{"formula": "Y2WO6", "space_group": "P2/c", "property": "Seebeck coefficient against doping and temperature", "of": {"carriers": "electrons"}, "method": {"name": "Boltzmann equation at a constant relaxation time, on HSE06's bands with spin–orbit coupling, as our own script fitted them to its levels and r²SCAN's", "program": "The DFT code and BoltzTraP2 26.3.1", "known_error": "In our only tests with gaps over 1 eV in r²SCAN, on three oxides and TiCoSb, whose gaps reach 2.2 eV, it fell short of all 14 measured coefficients, typically by a third. Our checks add no k-points between the lines that a note describes, so a value can occasionally be off by several times what they show, above all where many bands cross near an edge, as in a supercell."}, "notes": ["Each mass is that of one parabolic band with as many electrons and the same conductivity or Seebeck coefficient.", "The values without an axis are for grains of all orientations side by side. In so low a symmetry the axes are the conductivity's principal ones, which are found anew at each doping and temperature.", "While one sign of carrier conducts, the coefficient depends on how the relaxation time changes with energy, and not on its length. The second set of values has scattering in proportion to the density of states, which in doped crystals missed measurements by more, nearly always falling short, and sometimes had the wrong sign.", "Doping only moves the Fermi level in the static crystal's bands, which is crude at 10²¹ per cm³. Phonon drag and polarons are left out, and whether the crystal can be so doped or so heated isn't calculated.", "The remaining notes are on the crystal's structure and ground state.", "In a wide-gap oxide of Ti, V, Nb, Ta, Mo or W, the gap in r²SCAN is typically 0 to 15% below the measured edge of absorption, by our tests."], "caution": "Some of these results are doubtful; see the notes after them.", "values": {"net_doping_per_cm3": [1e+18, 1e+19, 1e+20, 1e+21], "seebeck_coefficient_microvolt_per_K": {"300 K": [-760, -562, -364, -168], "600 K": [-808, -609, -411, -211], "900 K": [-828, -630, -431, -231]}, "seebeck_coefficient_with_scattering_by_density_of_states_microvolt_per_K": {"300 K": [-737, -538, -342, -156], "600 K": [-801, -603, -404, -207], "900 K": [-828, -630, -431, -232]}, "seebeck_coefficient_by_axis_microvolt_per_K": {"best conducting": {"300 K": [-770, -572, -374, -178], "600 K": [-818, -620, -421, -221], "900 K": [-836, -638, -439, -238]}, "second": {"300 K": [-746, -548, -350, -154], "600 K": [-785, -586, -388, -185], "900 K": [-803, -604, -406, null]}, "third": {"300 K": [-763, -564, -366, -168], "600 K": [-815, -616, -418, -219], "900 K": [-840, -641, -443, null]}}, "conductivity_over_relaxation_time_1e18_per_ohm_m_s": {"300 K": [0.0038, 0.038, 0.38, 3.4], "600 K": [0.0027, 0.027, 0.27, 2.5], "900 K": [0.002, 0.02, 0.2, 1.9]}, "conductivity_over_relaxation_time_by_axis_1e18_per_ohm_m_s": {"best conducting": {"300 K": [0.0051, 0.051, 0.5, 4.7], "600 K": [0.0038, 0.038, 0.38, 3.6], "900 K": [0.003, 0.03, 0.3, 2.9]}, "second": {"300 K": [0.0039, 0.038, 0.38, 3.3], "600 K": [0.0023, 0.023, 0.23, 2.1], "900 K": [0.0016, 0.016, 0.16, 1.4]}, "third": {"300 K": [0.0026, 0.026, 0.26, 2.4], "600 K": [0.0019, 0.019, 0.19, 1.8], "900 K": [0.0015, 0.015, 0.15, 1.4]}}, "fermi_level_above_the_conduction_band_bottom_eV": {"300 K": [-0.18, -0.12, -0.06, 0.01], "600 K": [-0.4, -0.28, -0.16, -0.03], "900 K": [-0.64, -0.46, -0.28, -0.09]}, "conductivity_mass_in_electron_masses": {"300 K": [7.3, 7.3, 7.4, 8.2], "600 K": [11, 11, 11, 11], "900 K": [14, 14, 14, 15]}, "seebeck_mass_in_electron_masses": {"300 K": [7.9, 7.9, 7.8, 7.2], "600 K": [5.7, 5.7, 5.7, 5.3], "900 K": [4.5, 4.5, 4.4, 4.2]}, "highest_power_factor_over_relaxation_time_1e10_W_per_m_K2_s": {"300 K": 9.8, "600 K": 11, "900 K": 10}, "doping_at_that_power_factor_per_cm3": {"300 K": 8e+20, "600 K": 1e+21, "900 K": 1e+21}, "seebeck_coefficient_at_that_power_factor_microvolt_per_K": {"300 K": -184, "600 K": -211, "900 K": -231}, "gap_of_these_bands_eV": 4.81}, "structure": {"cell": {"a": 7.621, "b": 5.339, "c": 11.363, "beta": 104.45}, "sites": [["Y", "2e", 0, 0.182, 0.25], ["Y", "2f", 0.5, 0.2374, 0.25], ["Y", "4g", 0.2985, 0.3113, 0.9222], ["W", "4g", 0.221, 0.2469, 0.613], ["O", "4g", 0.0094, 0.1418, 0.8883], ["O", "4g", 0.1346, 0.3482, 0.4525], ["O", "4g", 0.2103, 0.4872, 0.2281], ["O", "4g", 0.2849, 0.037, 0.7712], ["O", "4g", 0.3516, 0.0208, 0.0702], ["O", "4g", 0.437, 0.4627, 0.6036]], "relaxed_in": "r²SCAN", "starting_structure": "a calculated one from the Materials Project"}, "ground_state": {"method": "r²SCAN", "program": "dft", "energy_above_hull_meV_per_atom": 0, "magnetic_order": "none"}, "notes_on_the_results": {"notes": ["The electrons are so heavy that they may hop rather than move in bands, which the calculation assumes.", "The bands are r²SCAN's, corrected by a fit to HSE06's own levels at 36 k-points. Near the edges the fit misses a point that is left out of it by about 4 meV, on average.", "The bands have a gap of 4.81 eV, against a gap of 3.71 eV in r²SCAN with spin–orbit coupling.", "Within 0.3 eV of their bottom, the conduction bands have minima at the zone-boundary point k = (0.5, 0, 0) (one valley), at Γ (one valley, 0.01 eV higher), at the zone-boundary point k = (0.5, 0, −0.5) (one valley, 0.01 eV higher), at Γ (one valley, 0.03 eV higher) and further off at other points. Here k is in the reciprocal axes of the conventional cell. Valleys with a barrier of under 15 meV between them count as one. Where two bands cross, the interpolation can make the crossing look like a valley.", "The sums count the calculated bands' states within 1.2 eV of the band edges, with BoltzTraP2's limit on the Fermi function's argument (fd._FD_XMAX) set to 60. For the second set, our script finds the mean squared velocity at each energy in bins of 0.005 meV, on up to eight randomly shifted k-meshes.", "BoltzTraP2 interpolated the bands from 325 k-points that symmetry leaves distinct, and misses further points near the edges by about 1 meV. The crystal's lattice planes lie up to 11.0 Å apart, so each k-point near a band edge was put on a line of 12 across the zone, at right angles to those planes. As a check, the sums were repeated with lines of half as many, and with a Fourier series that is smoother from one line to the next, each time with other random shifts. That changes the given tables of Seebeck coefficients and conductivities by 2% or less, with a coefficient's size taken as at least 86 μV/K and at most 500. Any that it changes by over 5%, or doesn't give, is null, as is an axis's coefficient wherever its conductivity is. So is any mass or power factor that rests on one, or itself changes by over 10%, or whose best doping isn't settled.", "The highest power factor is sought among the dopings of 10¹⁷ to 10²¹ per cm³ that give the coefficient the carriers' own sign, and leave the Fermi level within 0.5 eV of the gap. At 600 and 900 K it is still rising at one of those limits."]}, "run_times": {"this_property": ["r²SCAN+SOC single point with band energies, 10 runs (36 atoms, 18 k-points): from 24 s (bands at 6 k-points) to 3.6 min (bands at 47 k-points) on 16 vCPUs, summing to 18 min.", "Gaussian-process model of a hybrid's correction to the bands, 3 runs: 1 to 2 s each on 4 vCPUs (Intel Xeon), summing to 4 s.", "HSE06+SOC single point with band energies, 5 runs (36 atoms, 12 k-points, bands at 6 k-points, light settings): 2.9 to 3.4 min each on 32 vCPUs (AMD EPYC), summing to 16 min.", "BoltzTraP2, band interpolation and Boltzmann transport, 3 runs (36 atoms, 37 bands): from 40 s (166 irreducible k-points) to 49 s (325 irreducible k-points) on 4 vCPUs (AMD EPYC), summing to 2.2 min.", "BoltzTraP2, band interpolation and search for valleys (36 atoms, 37 bands, 96 irreducible k-points): 3 s on 4 vCPUs (AMD EPYC).", "Together these used 13 vCPU-hours."]}}